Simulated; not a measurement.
{"formula": "AcCdSbO", "space_group": "P4/nmm", "property": "effective masses", "method": {"name": "r²SCAN without spin–orbit coupling or phonons, as the bare bands' conductivity masses, averaged over each edge's carriers at 300 K", "program": "The DFT code and BoltzTraP2 26.3.1", "known_error": "In our tests against HSE06 with spin–orbit coupling, r²SCAN's mean masses were 8% off for the electrons of 12 semiconductors and 13% off for the holes of nine, which were mostly too light."}, "notes": ["A carrier's mass is the harmonic mean over directions.", "The distance to the next band is the least at one k-point, among the states within 0.1 eV of the edge.", "Spin–orbit coupling on its heavy atoms can change the masses markedly.", "The remaining notes are on the crystal's structure and ground state.", "With spin–orbit coupling a gap in r²SCAN is usually too narrow, so it needn't be nearer the real one than the gap without."], "caution": "The crystal's structure or ground state is in some doubt; see the notes after the results.", "values": {"electron_mass_mₑ": 0.23, "electron_masses_by_direction_mₑ": {"in the ab plane": 0.16, "along c": 1.4}, "electron_density_of_states_mass_mₑ": 0.32, "effective_density_of_conduction_states_at_300_K_per_cm3": 4.5e+18, "conduction_bottom_at": "Γ", "distance_to_the_next_conduction_band_eV": 0.67, "hole_mass_mₑ": 0.35, "hole_masses_by_direction_mₑ": {"in the ab plane": 0.25, "along c": 1.9}, "hole_density_of_states_mass_mₑ": 1.5, "effective_density_of_valence_states_at_300_K_per_cm3": 4.6e+19, "valence_top_at": "Γ", "distance_to_the_next_valence_band_eV": 0.0}, "structure": {"origin_choice": 2, "cell": {"a": 4.443, "c": 9.967}, "sites": [["Ac", "2c", 0.25, 0.25, 0.3816], ["Cd", "2a", 0.75, 0.25, 0], ["Sb", "2c", 0.25, 0.25, 0.8108], ["O", "2b", 0.75, 0.25, 0.5]], "relaxed_in": "r²SCAN", "starting_structure": "a calculated one from the Alexandria database"}, "ground_state": {"method": "r²SCAN", "program": "dft", "energy_above_hull_meV_per_atom": 0, "magnetic_order": "none"}, "notes_on_the_results": {"notes": ["Two bands meet at the valence top, to within 5 meV.", "The remaining notes are on the crystal's structure and ground state.", "Without spin–orbit coupling, a narrow gap in r²SCAN of a compound of Sb, Te, Hg or Tl can be too wide as well as too narrow."]}, "run_times": {"this_property": ["r²SCAN single point with band energies, 3 runs (8 atoms, 128 k-points): from 16 s (bands at 1 k-point) to 43 s (bands at 115 k-points) on 4 vCPUs (Intel Xeon), summing to 85 s.", "r²SCAN single point with band energies, 4 runs (8 atoms, 128 k-points): from 11 s (bands at 245 k-points) to 16 s (bands at 320 k-points) on 16 vCPUs (AMD EPYC), summing to 50 s.", "BoltzTraP2, band interpolation and Boltzmann transport (8 atoms, 3 bands, 624 irreducible k-points): 15 s on 4 vCPUs (AMD EPYC).", "Together these used 20 vCPU-minutes."]}}